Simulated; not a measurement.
{"formula": "Hf4V3Mn5", "space_group": "Amm2", "property": "electric field gradients and quadrupole couplings", "method": {"name": "r²SCAN", "program": "dft", "known_error": "In our tests on 74 crystals, none a known magnet or with a U, 83 quadrupole couplings lay typically 10% from the measured ones, but small ones can be far off, and in four salts with nearly degenerate d orbitals Fe's Mössbauer splittings were mostly 1.6 to 3 times too large."}, "notes": ["The gradients are for atoms at rest. Vzz is the tensor's principal value of largest size. A coupling is the size of eQVzz/h, for the isotope's tabulated quadrupole moment Q (Stone, IAEA, INDC(NDS)-0833, 2021). A site's number counts its element's sites in the structure's order.", "Spin–orbit coupling is left out, which can move the gradients at and beside Hf. In our tests it moved some heavy elements' by next to nothing, and Bi's in Bi₂Se₃ by over half.", "The gradients are those of the magnetic state, whose order, uneven filling of the orbitals or slight distortion can give a site a gradient or an asymmetry that the structure's symmetry forbids. Where it makes a site's atoms differ, the largest is given. An NQR line leaves out the hyperfine field of that order, which would split it.", "The remaining notes are on the crystal's structure and ground state.", "r²SCAN can give a metal moments that are too large, or that the real one lacks, and can choose the wrong order."], "caution": "Some of these results are doubtful; see the notes after them.", "values": {"sites": {"Hf1": {"Vzz_1e21_V_per_m2": -5.01, "asymmetry": 0.81, "isotope": "177Hf", "quadrupole_coupling_size_MHz": 409, "highest_NQR_line_MHz": 81.5}, "Hf2": {"Vzz_1e21_V_per_m2": 2.52, "asymmetry": 0.44, "isotope": "177Hf", "quadrupole_coupling_size_MHz": 205, "highest_NQR_line_MHz": 43.1}, "V1": {"Vzz_1e21_V_per_m2": 3.32, "asymmetry": 0.0, "Vzz_axis": "along a", "isotope": "51V", "quadrupole_coupling_size_MHz": 4.17, "highest_NQR_line_MHz": 0.893}, "V2": {"Vzz_1e21_V_per_m2": 1.98, "asymmetry": 0.42, "Vzz_axis": "along its bonds to Mn and V", "isotope": "51V", "quadrupole_coupling_size_MHz": 2.49, "highest_NQR_line_MHz": 0.524}, "Mn1": {"Vzz_1e21_V_per_m2": 4.71, "asymmetry": 0.33, "isotope": "55Mn", "quadrupole_coupling_size_MHz": 37.6, "highest_NQR_line_MHz": 11.1}, "Mn2": {"Vzz_1e21_V_per_m2": -1.64, "asymmetry": 0.6, "isotope": "55Mn", "quadrupole_coupling_size_MHz": 13.1, "highest_NQR_line_MHz": 3.7}, "Mn3": {"Vzz_1e21_V_per_m2": 3.81, "asymmetry": 0.67, "isotope": "55Mn", "quadrupole_coupling_size_MHz": 30.4, "highest_NQR_line_MHz": 8.49}}}, "structure": {"cell": {"a": 8.017, "b": 5.268, "c": 8.933}, "sites": [["Hf", "4c", 0.1924, 0, 0], ["Hf", "4c", 0.3152, 0, 0.3328], ["V", "2a", 0, 0, 0.4963], ["V", "4c", 0.2579, 0, 0.6684], ["Mn", "2b", 0.5, 0, 0.8376], ["Mn", "4d", 0, 0.2466, 0.2516], ["Mn", "4e", 0.5, 0.2441, 0.0817]], "relaxed_in": "r²SCAN", "starting_structure": "a guess, made by putting other elements into another crystal's structure, and relaxing or resizing it with learned potentials"}, "ground_state": {"method": "r²SCAN", "program": "dft", "energy_above_hull_meV_per_atom": 15, "magnetic_order": "ferrimagnetic"}, "notes_on_the_results": {"notes": ["By Löwdin's projections, V1's d orbitals hold 3.98 electrons, and dxy + dx²−y² − (dxz + dyz)/2 − dz² is +0.01, with z along the axis of Vzz; V2's d orbitals hold 3.98 electrons, and dxy + dx²−y² − (dxz + dyz)/2 − dz² is −0.08, with z along the axis of Vzz. These counts move charge from anions to cations, so they compare only between sites with like neighbours, and to about 0.03 electron. A positive imbalance makes Vzz more positive, but uneven p orbitals, which aren't counted, often outweigh it.", "At Hf1, Hf2, Mn1, Mn2 and Mn3, a coarser mesh of k-points may change the gradient by up to a quarter, or by 0.04 × 10²¹ V/m² where it is small.", "Where the asymmetry is near 1, Vzz's sign and axis say little."]}, "run_times": {"this_property": ["r²SCAN single point with electric field gradients, 2 runs (12 atoms, spin-polarised): 87 s (480 k-points) and 3.1 min (1,008 k-points) on 16 vCPUs (AMD EPYC).", "r²SCAN single point (12 atoms, 480 k-points, spin-polarised): 97 s on 16 vCPUs (AMD EPYC).", "Together these used 99 vCPU-minutes."]}}